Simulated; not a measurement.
{"formula": "La3CoSb", "space_group": "Pm-3m", "property": "Mössbauer parameters", "of": {"nucleus": "121Sb"}, "method": {"name": "r²SCAN+rVV10", "program": "dft", "known_error": "These runs use the DFT code's usual PAW data, as the ground state did."}, "notes": ["The parameters are for atoms at rest. Velocities are for the γ ray of 37.13 keV.", "The hyperfine field rests on the calculated magnetic order, leaves out its orbital and dipolar parts, and isn't given as a value. At Sb in Pd₂MnSb it was 15% too large (Phys. Rev. C 13, OSTI 7362589).", "The values leave out spin–orbit coupling.", "The remaining notes are on the crystal's structure and ground state.", "r²SCAN puts the magnetic metals Cr, Fe and Co too low in energy beside many of their compounds, so one that has been made can seem unstable, most of all where that element is among its competing phases."], "caution": "The crystal's structure or ground state is in some doubt; see the notes after the results.", "values": {"sites": {"Sb": {"isomer_shift_mm_per_s": 1.37, "quadrupole_coupling_mm_per_s": 0, "contact_hyperfine_field_T": null}}}, "structure": {"cell": {"a": 5.24}, "sites": [["La", "3c", 0, 0.5, 0.5], ["Co", "1b", 0.5, 0.5, 0.5], ["Sb", "1a", 0, 0, 0]], "relaxed_in": "r²SCAN+rVV10", "starting_structure": "a calculated one from the Alexandria database"}, "ground_state": {"method": "r²SCAN+rVV10", "program": "dft", "energy_above_hull_meV_per_atom": 106, "magnetic_order": "antiferromagnetic"}, "notes_on_the_results": {"notes": ["At Sb the calculation gives a contact hyperfine field of zero.", "By Löwdin's projections in the DFT code, Sb's valence shell holds 1.59 s and 3.85 p electrons. These counts move charge from anions to cations, so they compare only between sites with like neighbours, and to about 0.03 electron. In a few test crystals an s electron was worth about −19 mm/s of shift, and a p electron +1.", "The isomer shift is against InSb, from the density at the nucleus by a straight line that is fitted to the measured shifts of 16 sites. How well it ranks similar crystals hasn't been tested.", "The remaining notes are on the crystal's structure and ground state.", "Another structure of this formula, one from Alexandria in space group Pnma, lies 95 meV per atom below the crystal.", "DFT often gives a metal weak moments that the real one lacks, so this one's may not be real."]}, "run_times": {"this_property": ["r²SCAN+rVV10 single point with electric field gradients, 2 runs (10 atoms, 11×11×11 k-mesh, spin-polarised): 3.1 to 5.2 min each on 4 vCPUs (Intel Xeon).", "r²SCAN+rVV10 search for the lowest filling of the orbitals with electric field gradients (10 atoms, 11×11×11 k-mesh, spin-polarised): 3.8 min on 4 vCPUs (Intel Xeon).", "r²SCAN+rVV10 single point with electric field gradients on a coarser k-mesh as a check (10 atoms, 9×9×9 k-mesh, spin-polarised): 1.8 min on 4 vCPUs (Intel Xeon).", "r²SCAN+rVV10 single point, 2 runs (10 atoms, 7×7×7 k-mesh, spin-polarised): 22 to 26 s each on 16 vCPUs (Intel Xeon).", "Together these used 68 vCPU-minutes."]}}